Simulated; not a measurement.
{"fragment": "N(CH3)2", "formula": "C2H6N", "face": "NiSi(111)", "about": "Part of a network of reactions for the thermal atomic layer deposition of NiSi on itself. The slab was cut from the crystal at rev-vdW-DF2's lattice (a = 5.156, b = 3.364, c = 5.600 Å), and is 8.2 Å thick, with its lowest 57% of atoms held and Ni and Si outermost. In rev-vdW-DF2 it had the lowest surface energy, by only 1 to 3%, of 39 endings of 9 low-index faces that aren't polar, each in its smallest cell, at chemical potentials midway between those of the film's equilibria with its two neighbouring solids. In rev-vdW-DF2's tests of this slab with Cl, CO and an adatom, a finer k-mesh than the energies' moved an energy of adsorption by up to 0.01 eV (0.8%), a wider cell (where the site was the same) by 0.009 eV (0.7%), and more held layers by 0.03 eV (2.3%), where the percentages are of those energies' mean size.", "method": "Plane-wave PAW DFT. rev-vdW-DF2 made the structures and vibrations, from starts that learned potentials proposed, and r²SCAN+rVV10, optB88-vdW and RPBE are single points on those structures. optB88-vdW is close kin to rev-vdW-DF2, so their agreement shows little, and RPBE has no dispersion, so it binds large fragments too weakly. A star marks what is adsorbed. Each fragment is alone in its cell on a clean face, where a film that grows is crowded and rough. Energies are electronic, with no zero-point energy unless they say so. The slab is Ni42Si48, with its lowest 51 atoms held, in a cell of 1.16 nm² by 25 Å, with a dipole correction. Its k-mesh is 2×2 shifted for structures and 3×3 shifted for energies, which are extrapolated from a Gaussian smearing of 0.2 eV. Each energy had a search for lower electronic states. rev-vdW-DF2's also tested for a magnet, and the other methods have spin only where it found one. Free molecules and solids were relaxed in rev-vdW-DF2 too, in cells and meshes of their own, and each method has one cutoff for them and the slab. Atoms count as bonded within 1.22 times the sum of their covalent radii plus 0.1 Å, and hollows of different stacking aren't told apart. Wavenumbers are with the slab held still, so by the reduced mass the stretch of a bond to one of its atoms is too low, by up to about half where that atom is much the lighter.", "search": "The learned potential PET-MAD relaxed 112 starts, which were made by docking it at random sites. It then tried 64 changes to the lowest. Another learned potential relaxed 144 more starts. DFT relaxed 5 of the proposed structures.", "known_errors": ["Against 9 binding energies of H, O and small molecules on Ru, Rh and Ir, derived from measurements, the mean absolute error was 0.33 eV (29% of the mean size) in rev-vdW-DF2, 0.49 (43%) in r²SCAN+rVV10, 0.33 (29%) in optB88-vdW and 0.29 (25%) in RPBE. In rev-vdW-DF2, all of them were too strong. RPBE's error is mostly that of NH₃ and two alkanes, which it binds too weakly or not at all. In rev-vdW-DF2, 7 differences between them of over 0.2 eV (0.61 on average) were 25% off, and 100% had the right sign. So rev-vdW-DF2 missed our pass mark (0.2 eV and 25%, with differences under 50% off and 85% right in sign). Trends between faces are barely tested. No measured case had a halogen, a precursor or a large ligand, or was on Mo or a compound.", "A random 75 early fragments were searched again, about three times as hard and from another seed. In rev-vdW-DF2 that found a state over 0.1 eV lower (3% of a mean formation energy) in 6 of them, by at most 0.8 eV. The larger ones among them had had about 50 to 65 starts on PET-MAD, where later ones have 112."], "first_starts_that_became_something_else_on_PET-MAD": {"CH3NCH2* + H*": 7}, "formation_energy_eV": {"reaction": "2 CH4(g) + NH3(g) → N(CH3)2* + 2.5 H2(g)", "rev-vdW-DF2": 0.65, "r²SCAN+rVV10": 0.75, "optB88-vdW": 0.56, "RPBE": 1.65, "range": "1.09 eV, 121% of their mean size (0.19 eV without RPBE)", "signs": "agree"}, "in_rev-vdW-DF2": {"bonded": "N to 1 Si", "bonds_to_the_slab_Å": {"N5–Si(s)": [1.73]}, "own_bonds_Å": {"C1–H2": 1.11, "C1–H3": 1.1, "C1–H4": 1.11, "C1–N5": 1.46, "N5–C6": 1.45, "C6–H7": 1.1, "C6–H8": 1.11, "C6–H9": 1.11}, "bader_charge_e": -0.72, "bader_charges_e": {"C1": 0.34, "H2": 0.01, "H3": 0.01, "H4": 0.0, "N5": -1.43, "C6": 0.34, "H7": 0.01, "H8": 0.0, "H9": 0.01}, "work_function_eV": {"clean": 4.92, "with_it": 4.46}, "largest_move_of_a_slab_atom_Å": 0.14, "poses_and_their_eV_above_it_on_the_structures_mesh": [["N to 1 Si", 0.0], ["N to 1 Ni and 1 Si", 0.52]], "structure_Å": "C1 0.00 0.00 2.71; H2 -0.84 -0.55 3.17; H3 0.63 -0.74 2.19; H4 0.59 0.47 3.52; N5 -0.48 1.01 1.78; C6 -1.22 2.07 2.44; H7 -1.53 2.84 1.72; H8 -0.61 2.55 3.22; H9 -2.14 1.67 2.92; Si(s) -0.10 0.96 0.09"}, "run_times": ["a search for a fragment's poses with the learned potential PET-MAD (99 atoms): 1,095 s on 16 vCPUs (AMD EPYC).", "relaxations with a learned potential, and not DFT (99 atoms): 18 s on one shared H100.", "rev-vdW-DF2 relaxation of a slab, 6 runs (90 to 99 atoms): 40 to 491 s each on 16 vCPUs (AMD EPYC).", "rev-vdW-DF2 single point on a slab, with a search for lower electronic states, 3 runs (90 to 99 atoms): 27 to 323 s each on 16 vCPUs (AMD EPYC).", "r²SCAN+rVV10 single point on a slab, with a search for lower electronic states, 2 runs (90 to 99 atoms): 126 to 271 s each on 16 vCPUs (AMD EPYC).", "optB88-vdW single point on a slab, with a search for lower electronic states, 2 runs (90 to 99 atoms): 44 to 91 s each on 16 vCPUs (AMD EPYC).", "RPBE single point on a slab, with a search for lower electronic states, 2 runs (90 to 99 atoms): 29 to 66 s each on 16 vCPUs (AMD EPYC).", "rev-vdW-DF2 force constants of an adsorbate by finite differences in the DFT code, 2 runs (99 atoms): 569 to 668 s each on 16 vCPUs (AMD EPYC)."]}